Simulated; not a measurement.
{"formula": "Na2TiSi4O11", "space_group": "I4/m", "property": "Bader charges", "method": {"name": "r²SCAN, with Bader's analysis of the density", "program": "our DFT code", "known_error": "In our tests on over 100 crystals, our DFT code's and VASP's mean charges of an element differed by 0.01 e in the median, and by about 0.3 e at most, in perchlorates, where our DFT code's match a calculation with all the electrons."}, "notes": ["Sites are numbered by element in the order of the structure's list, and are given only where an element's atoms differ by 0.05 e or more.", "A Bader charge is not an oxidation state: in a salt it's usually smaller, and in an alloy it also counts how the atoms share the space.", "Our own script averages the atoms' charges, and gives any maximum of the density on a bond between two like atoms of a non-metal or metalloid to those atoms.", "The remaining notes are on the crystal's structure and ground state.", "In a wide-gap oxide of Ti, V, Nb, Ta, Mo or W, the gap in r²SCAN is typically 0 to 15% below the measured edge of absorption, by our tests."], "structure": {"cell": {"a": 10.745, "c": 7.806}, "sites": [["Na", "8h", 0.1286, 0.1835, 0], ["Ti", "4e", 0, 0, 0.2564], ["Si", "16i", 0.012, 0.6914, 0.3078], ["O", "2a", 0, 0, 0], ["O", "2b", 0, 0, 0.5], ["O", "8h", 0.1968, 0.5444, 0], ["O", "16i", 0.0511, 0.8225, 0.2315], ["O", "16i", 0.0973, 0.3683, 0.1876]], "relaxed_in": "r²SCAN", "starting_structure": "a measured one from the Crystallography Open Database"}, "values": {"mean_charges_e": {"Na": 0.9, "Ti": 2.41, "Si": 3.34, "O": -1.6}, "charges_of_unlike_sites_e": {"O1": -1.27, "O2": -1.13, "O3": -1.69, "O4": -1.55, "O5": -1.7}, "mean_basin_volumes_Å3": {"Na": 8.7, "Ti": 7.0, "Si": 2.7, "O": 17.0}}, "ground_state": {"method": "r²SCAN", "program": "our DFT code", "energy_above_hull_meV_per_atom": 11, "magnetic_order": "none"}, "run_times": {"this_property": ["Our DFT code, r²SCAN single point with Bader charges (36 atoms, 96 k-points): 16 s on 16 vCPUs (AMD EPYC)."]}}